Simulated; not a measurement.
{"formula": "Cs2Ga2As2O", "space_group": "C2/m", "property": "spin–orbit splittings at the band edges", "method": {"name": "r²SCAN with spin–orbit coupling", "program": "dft", "known_error": "In our tests on 11 semiconductors with no atom heavier than tellurium, r²SCAN's split-off energies were typically 5% under the measured ones (in Carrier and Wei, arXiv:cond-mat/0403409), while its gaps are usually too narrow, and its spin splittings have had only one test against measurement (Sakano et al., arXiv:1205.3005)."}, "notes": ["The bands, and so the gap, were made self-consistent with spin–orbit coupling, with no atom moved.", "The crystal has an inversion, which with time reversal keeps every level twofold, so no band's spins are split.", "Coordinates of k are in the reciprocal axes of the conventional cell.", "The remaining notes are on the crystal's structure and ground state.", "The gap in r²SCAN+rVV10 is typically 20 to 30% too narrow, by our tests."], "values": {"r²SCAN_gap_without_the_coupling_eV": 1.35, "r²SCAN_gap_with_the_coupling_eV": 1.3, "valence_top_at": "near k = (0.42, 0, −0.25)", "conduction_bottom_at": "near k = (0.96, 0, −0.35)", "valence_spin_splitting_meV": 0, "valence_spin_splitting_coefficient_α_eV_Å": 0, "conduction_spin_splitting_meV": 0, "conduction_spin_splitting_coefficient_α_eV_Å": 0}, "structure": {"cell": {"a": 12.29, "b": 4.085, "c": 8.435, "beta": 120.85}, "sites": [["Cs", "4i", 0.4369, 0, 0.6701], ["Ga", "4i", 0.1676, 0, 0.0522], ["As", "4i", 0.2063, 0, 0.7826], ["O", "2a", 0, 0, 0]], "relaxed_in": "r²SCAN+rVV10", "starting_structure": "a calculated one from the Alexandria database"}, "ground_state": {"method": "r²SCAN+rVV10", "program": "dft", "energy_above_hull_meV_per_atom": 5, "magnetic_order": "none"}, "notes_on_the_results": {"notes": ["Without the coupling, neither edge is a threefold level that lies clear of the other bands, so no split-off energy is given."]}, "run_times": {"this_property": ["r²SCAN single point, 2 runs (7 atoms): 9 s (200 k-points) and 10 s (60 k-points) on 4 vCPUs.", "r²SCAN single point with band energies, 3 runs (7 atoms, 60 k-points): from 9 s (bands at 106 k-points) to 20 s (bands at 11 k-points) on 4 vCPUs, summing to 40 s.", "r²SCAN+SOC single point with band energies (7 atoms, 60 k-points, with a search for the band edges over many further k-points): 6 s on 16 vCPUs (AMD EPYC).", "Together these used 5.5 vCPU-minutes."]}}